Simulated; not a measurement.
{"formula": "Y5AlBi2", "space_group": "Pbam", "property": "electric field gradients and quadrupole couplings", "method": {"name": "r²SCAN+rVV10", "program": "dft", "known_error": "In our tests on 74 crystals, none a known magnet or with a U, 83 quadrupole couplings lay typically 10% from the measured ones, but small ones can be far off, and in four salts with nearly degenerate d orbitals Fe's Mössbauer splittings were mostly 1.6 to 3 times too large."}, "notes": ["The gradients are for atoms at rest. Vzz is the tensor's principal value of largest size. A coupling is the size of eQVzz/h, for the isotope's tabulated quadrupole moment Q (Stone, IAEA, INDC(NDS)-0833, 2021, and for Bi arXiv:2503.19488). A site's number counts its element's sites in the structure's order. The gradients are calculated with harder PAW data than usual, which can change the gradients at elements other than Bi by about a tenth.", "Spin–orbit coupling is left out, which can move the gradients at and beside Bi. In our tests it moved some heavy elements' by next to nothing, and Bi's in Bi₂Se₃ by over half.", "The gradients are those of the magnetic state, whose order, uneven filling of the orbitals or slight distortion can give a site a gradient or an asymmetry that the structure's symmetry forbids. Where it makes a site's atoms differ, the largest is given. An NQR line leaves out the hyperfine field of that order, which would split it.", "The remaining notes are on the crystal's structure and ground state.", "r²SCAN+rVV10 can give a metal moments that are too large, or that the real one lacks, and can choose the wrong order."], "caution": "Some of these results are doubtful; see the notes after them.", "structure": {"cell": {"a": 8.02, "b": 12.188, "c": 4.707}, "sites": [["Y", "2a", 0, 0, 0], ["Y", "4g", 0.1547, 0.2863, 0], ["Y", "4h", 0.1917, 0.5663, 0.5], ["Al", "2c", 0, 0.5, 0], ["Bi", "4h", 0.0725, 0.8278, 0.5]], "relaxed_in": "r²SCAN+rVV10", "starting_structure": "a calculated one from the Alexandria database"}, "values": {"sites": {"Y1": {"Vzz_1e21_V_per_m2": 1.79, "asymmetry": 0.38}, "Y2": {"Vzz_1e21_V_per_m2": -5.6, "asymmetry": 0.34}, "Y3": {"Vzz_1e21_V_per_m2": 5.21, "asymmetry": 0.2}, "Al": {"Vzz_1e21_V_per_m2": 3.47, "asymmetry": 0.53, "isotope": "27Al", "quadrupole_coupling_size_MHz": 12.3, "highest_NQR_line_MHz": 3.51}, "Bi": {"Vzz_1e21_V_per_m2": 6.49, "asymmetry": 0.27, "Vzz_axis": "at 76° to its shortest bond (to Y)", "isotope": "209Bi", "quadrupole_coupling_size_MHz": 66.2, "highest_NQR_line_MHz": 11.0}}}, "ground_state": {"method": "r²SCAN+rVV10", "program": "dft", "energy_above_hull_meV_per_atom": 48, "magnetic_order": "ferromagnetic"}, "notes_on_the_results": {"notes": ["By Löwdin's projections, Bi's p orbital along the axis of Vzz holds 1.29 electrons, and the two across it 1.30 each on average. These counts move charge from anions to cations, so they compare only between sites with like neighbours, and to about 0.03 electron. In our tests an imbalance of under 0.2 electron followed the gradient poorly.", "At Y1, Y2, Y3 and Al, a coarser mesh of k-points may change the gradient by up to a quarter, or by 0.04 × 10²¹ V/m² where it is small.", "The remaining notes are on the crystal's structure and ground state.", "Another structure of this formula, one built by analogy with a form of Tb₅CoBi₂, in space group Pnma, lies 47 meV per atom below the crystal."]}, "run_times": {"this_property": ["r²SCAN+rVV10 single point with electric field gradients, 2 runs (16 atoms, spin-polarised, 800 eV cutoff): 6.0 min (192 k-points) and 7.3 min (432 k-points) on 16 vCPUs (Intel Xeon).", "r²SCAN+rVV10 single point (16 atoms, 192 k-points, spin-polarised): 98 s on 16 vCPUs (Intel Xeon).", "Together these used 4.0 vCPU-hours."]}}